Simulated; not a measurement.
{"formula": "CoPd2", "space_group": "Pnma", "property": "magnetocrystalline anisotropy and orbital moments", "method": {"name": "r²SCAN with spin–orbit coupling, in the projected form, by second variation, summed by tetrahedra, without the spins' canting", "program": "dft", "known_error": "On 20 ferromagnetic metals in our tests, given their measured structures and orders, it had the measured easy direction for 16 and the anisotropy constant within a factor of two for 10, but another order can reverse its sign. r²SCAN has no unique form for spins that can tilt. On 60 random magnets with small cells, in the DFT code but with smearing, older PAW data and coarser k-meshes, the spin–orbit part in its multicollinear form, which we trust less, differed from the projected form's by a median of 21%, and had the other sign for 6."}, "notes": ["The anisotropy field is 2K/M, the magnetic hardness is √(K/μ₀M²), and the bound on the energy product is for a coercivity as large as that field.", "The anisotropy is for 0 K, and includes the dipolar energy. We haven't tested the orbital moments against measurements.", "An element's sites are numbered as they come in the structure.", "The remaining notes are on the crystal's structure and ground state.", "r²SCAN puts the magnetic metals Cr, Fe and Co too low in energy beside many of their compounds, so one that has been made can seem unstable, most of all where that element is among its competing phases.", "r²SCAN can give a metal moments that are too large, or that the real one lacks, and can choose the wrong order."], "caution": "The crystal's structure or ground state is in some doubt; see the notes after the results.", "values": {"anisotropy_constant_MJ_per_m3": 0.17, "anisotropy_energy_meV_per_magnetic_atom": 0.045, "easy_axis": "a", "hard_axis": "b", "direction_is_clear_of_the_k_point_error": true, "anisotropy_field_T": 0.56, "magnetic_hardness_parameter": 0.6, "bound_on_the_energy_product_kJ_per_m3": 120, "spin_magnetisation_T": 0.78, "orbital_moments_μB": {"spins along a": {"Co": 0.091, "Pd1": 0.029, "Pd2": 0.032}, "spins along c": {"Co": 0.094, "Pd1": 0.035, "Pd2": 0.028}}}, "structure": {"cell": {"a": 5.457, "b": 3.774, "c": 8.128}, "sites": [["Co", "4c", 0.1279, 0.25, 0.0843], ["Pd", "4c", 0.1039, 0.25, 0.7591], ["Pd", "4c", 0.1396, 0.25, 0.4218]], "relaxed_in": "r²SCAN", "starting_structure": "a calculated one from the Alexandria database"}, "ground_state": {"method": "r²SCAN", "program": "dft", "energy_above_hull_meV_per_atom": 33, "magnetic_order": "ferromagnetic"}, "notes_on_the_results": {"notes": ["Spin–orbit coupling is added to the collinear state by second variation. In r²SCAN the spin moments within atomic spheres are Co 2.28, Pd1 0.32, Pd2 0.29 μB. The magnetic atoms are taken to be those of Co.", "The easiest direction is a. Spins along c cost 0.045 meV per magnetic atom more, and along b, the hardest, 0.265. The barrier between the first two is K = 0.172 MJ/m³, to within about 0.025 from the k-points and how they are summed.", "In meV per magnetic atom, the energy along c less that along a is made of +0.059 from spin–orbit coupling in second variation with smearing, −0.013 from removing the smearing and +0.000 from the dipolar fields between the atoms (without a sample's shape). Half the change in each element's spin–orbit energy is Co +0.002, Pd +0.054. That splits what two elements cause together equally between them, and would add up to the first part if second order were exact.", "Orbital moments are means over a site's atoms, projected on orthogonalised (Löwdin) atomic orbitals, in second variation, and positive where parallel to the atom's spin.", "The dipolar part is summed over the spin density of the run without spin–orbit coupling. It leaves out each atom's field on itself, taking an atom to be all the points that lie nearest to it.", "In its projected form, r²SCAN sees the spin density only along the direction that is being tested, so a tilt of the spins away from that direction has no exchange field. Symmetry lets the spins cant when they lie along some of these directions. The projected form leaves out the energy of that canting, which can exceed the whole anisotropy, and reverse its sign.", "The finest k-mesh has 6,912 points. The directions' energies are summed on it by tetrahedra, which have no smearing but converge more slowly with the k-mesh. The density, the spin and orbital moments and the elements' shares have a Gaussian smearing of 0.1 eV. The PAW data and the cutoff, of 561 eV, are the defaults of the DFT code.", "The remaining notes are on the crystal's structure and ground state.", "The crystal lies 33 meV per atom above another structure of this formula, one from Alexandria in space group I4/mmm."]}, "run_times": {"this_property": ["r²SCAN single point (12 atoms, 256 k-points, spin-polarised): 57 s on 8 vCPUs (Intel Xeon).", "NumPy and SciPy, dipolar sum over the spin density: 5 s on 8 vCPUs (Intel Xeon).", "r²SCAN single point with force-theorem magnetic anisotropy, continued from the converged state, 2 runs (12 atoms, 256 k-points, spin-polarised): 5.0 min (2,048-point k-mesh for the non-self-consistent bands) and 9.5 min (6,912-point k-mesh for the non-self-consistent bands) on 8 vCPUs (Intel Xeon).", "Together these used 2.1 vCPU-hours."]}}